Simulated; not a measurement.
{"formula": "EuClF", "space_group": "P4/nmm", "property": "band gap", "method": {"name": "HSE06, without phonons or spin–orbit coupling", "program": "our DFT code", "known_error": "In our tests on three rock-salt chalcogenides of divalent europium, HSE06's gap was 1 to 1.5 eV narrower than the measured one, and we have no test on its other compounds."}, "notes": ["The least direct gap is taken within one spin.", "With divalent europium this gap depends on the code: VASP's is usually about 0.3 eV narrower than our DFT code's.", "HSE06 with spin–orbit coupling isn't set up here for magnets.", "The remaining notes are on the crystal's structure and ground state.", "A crystal with this formula and space group has been made, but this one began from another, predicted structure, and needn't have the same arrangement of atoms.", "r²SCAN can make the volume of a compound of divalent Eu 5% too small.", "r²SCAN puts europium's filled 4f states too high, so the real gap may be much wider than r²SCAN's.", "r²SCAN can choose the wrong magnetic order, or give one to a crystal that really has none."], "structure": {"origin_choice": 2, "cell": {"a": 4.551, "c": 6.276}, "sites": [["Eu", "2c", 0.25, 0.25, 0.297], ["Cl", "2a", 0.75, 0.25, 0], ["F", "2b", 0.75, 0.25, 0.5]], "relaxed_in": "r²SCAN", "starting_structure": "a calculated one from the Open Quantum Materials Database"}, "values": {"band_gap_eV": 3.06, "gap_type": "indirect, but nearly direct", "valence_top_at": "M", "conduction_bottom_at": "Γ", "least_direct_gap_eV": 3.08, "least_direct_gap_at": "Γ", "band_gap_with_spin_orbit_eV": null}, "ground_state": {"method": "r²SCAN", "program": "our DFT code", "energy_above_hull_meV_per_atom": 182, "band_gap_eV": 0.81, "magnetic_order": "ferromagnetic"}, "notes_on_the_results": {"notes": ["Both edges belong to the majority spin.", "The remaining notes are on the crystal's structure and ground state.", "The crystal lies 182 meV per atom above another structure of this formula, one from the Materials Project in space group P4/nmm too but with its atoms arranged differently."]}, "run_times": {"this_property": ["Our DFT code, HSE06 single point (6 atoms, 64 k-points, spin-polarised): 13 s on 16 vCPUs (Intel Xeon)."]}}